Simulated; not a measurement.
{"formula": "LiUPuSe4", "space_group": "Imma", "property": "Bader charges", "method": {"name": "r²SCAN+rVV10, with Bader's analysis of the density", "program": "our DFT code", "known_error": "In our tests on over 100 crystals, our DFT code's and VASP's mean charges of an element differed by 0.01 e in the median, and by about 0.3 e at most, in perchlorates, where our DFT code's match a calculation with all the electrons."}, "notes": ["A Bader charge is not an oxidation state: in a salt it's usually smaller, and in an alloy it also counts how the atoms share the space.", "Our own script averages the atoms' charges, and gives any maximum of the density on a bond between two like atoms of a non-metal or metalloid to those atoms.", "Electrons between the atoms, as in an electride, count as an atom's unless the density has a maximum there.", "The values leave out spin–orbit coupling.", "The remaining notes are on the crystal's structure and ground state.", "A partly filled 5f shell has several states in r²SCAN, and a calculation can end in one that is up to 0.1 eV per atom above the lowest, with another gap and another ranking of the magnetic orders.", "The ground state's moments on uranium and plutonium are the spins alone, without the orbital moments that spin–orbit coupling brings. The real moments on uranium and plutonium, and their order, may be quite different, or they may vanish.", "r²SCAN puts the filled 5f levels of uranium and plutonium too high and the empty ones too low, which can close a gap, and then makes its magnetic order unreliable.", "r²SCAN+rVV10 can give a metal moments that are too large, or that the real one lacks, and can choose the wrong order."], "caution": "The crystal's structure or ground state is in some doubt; see the notes after the results.", "structure": {"cell": {"a": 8.336, "b": 8.302, "c": 11.787}, "sites": [["Li", "4e", 0, 0.25, 0.6205], ["U", "4c", 0.25, 0.25, 0.25], ["Pu", "4a", 0, 0, 0], ["Se", "8h", 0, 0.0149, 0.247], ["Se", "8i", 0.2423, 0.25, 0.0103]], "relaxed_in": "r²SCAN+rVV10", "starting_structure": "a calculated one from the Alexandria database"}, "values": {"mean_charges_e": {"Li": 0.9, "U": 1.98, "Pu": 1.74, "Se": -1.16}, "mean_basin_volumes_Å3": {"Li": 4.4, "U": 20.9, "Pu": 21.3, "Se": 39.1}}, "ground_state": {"method": "r²SCAN+rVV10", "program": "our DFT code", "energy_above_hull_meV_per_atom": 58, "magnetic_order": "ferromagnetic", "kind_of_order_is_decided_in_this_method": false}, "notes_on_the_results": {"notes": ["The remaining notes are on the crystal's structure and ground state.", "The magnetic order is undecided, since the states that were compared may fill their orbitals differently.", "The ground state's bands, in r²SCAN+rVV10, touch or overlap only slightly, and that functional can close a real gap.", "Spin–orbit coupling takes the ground state's density of states at the Fermi level from 0.14 to 0.19 per eV per atom."]}, "run_times": {"this_property": ["Our DFT code, r²SCAN+rVV10 single point with Bader charges (14 atoms, 6×6×6 k-mesh, spin-polarised): 9.2 min on 16 vCPUs (Intel Xeon)."]}}